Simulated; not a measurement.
{"formula": "CsSrNbO4", "space_group": "P2_1/m", "property": "relaxed structure and formation energy", "method": {"name": "r²SCAN", "program": "dft", "known_error": "On oxides and halides in our tests, it missed measured formation enthalpies by 0.07 eV per atom and volumes by 1% on average. Its competing phases and elements may have used any of our builds. Put on one zero, their energies agreed within 0.13 meV per atom in nine of ten, but about one magnetic run in fifty ended in another state."}, "notes": ["A learned potential took the relaxation's first steps, and DFT finished it. No distortion of lower symmetry was looked for, except any that an order of spins or orbitals brings, so the crystal may be unstable against one.", "The hull is built from a list of measured and predicted phases of these elements, in the same method. Most of those were relaxed by a learned potential and then loosely by DFT, which in a few left the potential's cell as it was.", "In our tests the cohesive energies of 22 transition metals missed by 0.4 eV per atom on average, and a compound carries its elements' errors in proportion.", "A label such as O1 counts that element's sites, in the structure's order.", "The formation energy is relative to bcc Cs, fcc Sr (ferromagnetic in r²SCAN, unlike the real metal; the moments lower that metal by about 8 meV per Sr atom), bcc Nb and O₂ molecules.", "Our list of phases has no other structure of this formula, so none was compared.", "In a wide-gap oxide of Ti, V, Nb, Ta, Mo or W, the gap in r²SCAN is typically 0 to 15% below the measured edge of absorption, by our tests."], "values": {"formation_energy_eV_per_atom": -2.811, "energy_above_hull_meV_per_atom": 76, "cohesive_energy_eV_per_atom": 5.71, "band_gap_eV": 4.78, "gap_is_direct": false, "least_direct_gap_eV": 4.81, "density_g_per_cm3": 4.01, "volume_Å3_per_atom": 22.35, "magnetic_order": "none", "dimensions_of_bonding": 3, "is_polar": false, "nearest_neighbours_Å": {"Nb–O": 1.83, "Sr–O": 2.46, "Cs–O": 2.93}, "neighbours": {"Cs": "8 O at 2.93 to 3.65 Å", "Sr": "6 O at 2.46 to 2.66 Å", "Nb": "4 O (1 at 1.83, 1 at 1.85 and 2 at 1.87 Å) [NbO₄ tetrahedron, angles 100 to 117°]", "O1": "1 Nb at 1.85 Å, 1 Sr at 2.61 Å and 3 Cs (1 at 3.07 and 2 at 3.40 Å)", "O2": "1 Nb at 1.83 Å, 1 Sr at 2.57 Å and 1 Cs at 2.93 Å", "O3": "1 Nb at 1.87 Å, 2 Sr at 2.46 and 2.66 Å and 2 Cs at 3.30 and 3.65 Å"}, "shortest_distances_of_other_pairs_Å": {"Sr–Nb": 3.29, "Cs–Nb": 3.91, "Cs–Sr": 3.99}, "lowest_mixture_of_other_formulas": [{"formula": "Cs3NbO4", "space_group": "Pnma", "share_of_atoms": 0.381, "formation_energy_eV_per_atom": -2.375, "structure_is_from": "Alexandria"}, {"formula": "Sr5Nb4O15", "space_group": "P-3c1", "share_of_atoms": 0.381, "formation_energy_eV_per_atom": -3.215, "structure_is_from": "the Materials Project"}, {"formula": "Sr4Nb2O9", "space_group": "P6_3/m", "share_of_atoms": 0.238, "formation_energy_eV_per_atom": -3.182, "structure_is_from": "the Materials Project"}], "energy_above_that_mixture_meV_per_atom": 76}, "structure": {"cell": {"a": 6.423, "b": 6.365, "c": 7.981, "beta": 106.44}, "sites": [["Cs", "2e", 0.2093, 0.25, 0.4329], ["Sr", "2e", 0.3021, 0.25, 0.9493], ["Nb", "2e", 0.7684, 0.25, 0.8467], ["O", "2e", 0.9413, 0.25, 0.6964], ["O", "2e", 0.9654, 0.25, 0.0628], ["O", "4f", 0.4229, 0.525, 0.1727]], "relaxed_in": "r²SCAN", "before_relaxation": {"source": "a calculated one from the Alexandria database", "space_group": "P2_1/m", "cell": {"a": 6.487, "b": 6.509, "c": 8.09, "beta": 105.36}, "sites": [["Cs", "2e", 0.2033, 0.25, 0.4273], ["Sr", "2e", 0.3049, 0.25, 0.952], ["Nb", "2e", 0.7728, 0.25, 0.8486], ["O", "2e", 0.9504, 0.25, 0.6988], ["O", "2e", 0.9671, 0.25, 0.0639], ["O", "4f", 0.4176, 0.5256, 0.1694]]}}, "notes_on_the_results": {"notes": ["Through its 6 O, Sr shares edges with 2 Sr and 2 Nb, and corners with 2 Nb. Through its 4 O, Nb shares edges with 2 Sr, and corners with 2 Sr. That count leaves out Cs.", "The relaxed crystal is itself among the listed phases, one from Alexandria.", "No moments survive from a start with parallel spins.", "The band gap is indirect, from a point near k = (0.33, 0, −0.6) to Γ. The least direct gap lies at Γ. Here k is in the reciprocal axes of the conventional cell."]}, "run_times": {"relaxation_and_ground_state": ["The learned potential PET-MAD, first guess at the structure, which DFT may not use (14 atoms): 16 s on 4 vCPUs (Intel Xeon).", "r²SCAN single point, 2 runs (14 atoms): 13 s (30 k-points, spin-polarised) and 22 s (120 k-points) on 4 vCPUs (Intel Xeon).", "r²SCAN relaxation (14 atoms, 30 k-points, 5 steps): 8 s on 16 vCPUs (Intel Xeon).", "r²SCAN single point with band energies (14 atoms, 30 k-points, bands at 97 k-points): 8 s on 16 vCPUs (Intel Xeon).", "r²SCAN single point with band energies (14 atoms, 30 k-points, bands at 15 k-points): 15 s on 4 vCPUs (Intel Xeon).", "Together these used 8.7 vCPU-minutes."]}}